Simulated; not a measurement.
{"formula": "K3MnCrO8", "space_group": "R3m", "property": "point defect", "of": {"defect": "interstitial O"}, "method": {"name": "r²SCAN supercell at one k-point, searched from several starting structures in PBEsol, corrected for its size, and set against HSE06's band edges", "program": "VASP 6.6.1, with our DFT code for the band edges and the permittivity, our DFT code for the search for higher spins, and pydefect 0.10.1 for the correction"}, "notes": ["Charges from +2 to −2 were calculated, in a supercell of 52 atoms whose images lie 9.7 Å apart. There, at one mean-value k-point, away from Γ, VASP relaxed 16 defect structures with PBEsol, and then, with r²SCAN, the best at each charge that the defect held. A relaxation stops, often at its first step in the second functional, once it is predicted to gain under 4 meV more in the first or 8 meV in the second, and that gain is counted. One that runs out of steps may have up to 50 meV left. The size correction (after Kumagai and Oba) uses a static permittivity of 5.7 to 8.5 by axis."], "caution": "Some of these results are doubtful; see the notes after them.", "values": {"host_band_gap_eV": 2.05, "stable_charges": [1, 0], "further_charges_may_be_stable": true, "transition_levels": [{"charges": "+1/0", "above_valence_band_eV": 0.89, "below_conduction_band_eV": 1.16}], "formation_energy_with_fermi_level_at_valence_band_top_eV": {"+2": 0.31, "+1": 0.17, "0": 1.06}, "formation_energy_with_fermi_level_in_mid_gap_eV": 1.06, "growth_for_these_energies": {"chemical_potentials_from_elements_at_0_K_eV": {"O": 0.0}, "in_equilibrium_with": ["the phases into which the crystal would decompose, in its place"]}, "unpaired_electrons": {"+1": 1, "0": 0}, "capture_of_a_carrier": {"charge_before": 1, "captures": "electron", "zero_phonon_line_eV": 1.16, "relaxation_energy_eV": null, "mean_phonon_energy_meV": null, "huang_rhys_factor": null, "classical_barrier_to_nonradiative_capture_eV": null, "emission_peak_if_radiative_eV": null, "emission_width_at_300_K_eV": null}}, "structure": {"cell": {"a": 5.755, "c": 21.16}, "sites": [["K", "3a", 0, 0, 0], ["K", "3a", 0, 0, 0.1935], ["K", "3a", 0, 0, 0.4054], ["Mn", "3a", 0, 0, 0.6066], ["Cr", "3a", 0, 0, 0.7921], ["O", "3a", 0, 0, 0.5316], ["O", "3a", 0, 0, 0.8696], ["O", "9b", 0.1547, 0.8453, 0.7653], ["O", "9b", 0.1821, 0.8179, 0.2984]], "relaxed_in": "r²SCAN", "starting_structure": "a calculated one from the Materials Project"}, "ground_state": {"method": "r²SCAN", "program": "our DFT code", "energy_above_hull_meV_per_atom": 8, "magnetic_order": "none"}, "notes_on_the_results": {"notes": ["Aligned by the mean electrostatic potential, HSE06's valence-band top lies 0.64 eV below r²SCAN's, and its conduction-band bottom 0.37 eV above r²SCAN's, whose gap is 1.04 eV with the supercell's settings. Unless it is said below, a deep level stays put while those edges move, so its depth changes by that edge's shift.", "At a charge of 0, it has 1 O at 1.46 Å, and one O atom has moved 0.7 Å away from it. At a charge of +1, with one unpaired electron and 92% of the atoms' spin on two O, it has 1 O at 1.34 Å, and one O atom has moved 0.7 Å away from it.", "At a charge of +2 it or the atoms near it can rearrange, but the best such structure that was found seems to miss being stable by 0.13 eV (which isn't settled) where it comes nearest: it has 2 O at 1.47 Å, and one K atom has moved 0.7 Å away from it.", "By these energies the crystal can't form from O₂ at 1000 K and 1 bar (−1.10 eV for O), so, of the growths that its competing phases allow, the one that needs the least of that gas is taken, whether or not it is the best. These energies put the crystal 6 meV per atom above its competing phases of other formulas, which is within the functional's error, so it is taken as level with them, which narrows the chemical potentials' range or fixes them.", "Where a closed shell's last filled and first empty orbitals lay close in energy and were at least partly localised, our DFT code relaxed it in r²SCAN both without spin and as a triplet. For the charge of 0, where they lay 0.47 eV apart, the triplet puts an electron into the conduction band, and so isn't counted as a state of the defect; its total energy is 0.51 eV higher than the closed shell's. For the charge of −2, where they lay 0.01 eV apart, the triplet puts an electron into the conduction band, and so isn't counted as a state of the defect; its total energy is 0.59 eV lower than the closed shell's. With the true, wider gap the defect might hold such a triplet, so the spin at −2 is unsure in r²SCAN. No state with opposed spins and no net moment was sought.", "For the charge of −2 the higher spin is passed over only for how its spread carriers are counted. With the true, wider gap the defect might hold them otherwise than in r²SCAN, and that spin might then be the lower. So the energy at a charge of −2 turns on that, and isn't settled.", "At a charge of +1 the defect can capture an electron from the conduction-band bottom, which frees 1.16 eV. The energy that the atoms then give to phonons is uncertain, since before they move the captured carrier may lie partly in a band, so it isn't given, and nor is what follows from it. Any error in HSE06's gap passes into these energies. The electron is taken from its band's edge, though by this method it first traps itself in this crystal, by 0.61 eV, which would lower the zero-phonon line by as much.", "This method gives each carrier all of its band edge's move from r²SCAN to HSE06, or none of it, though a carrier may really take a part. Carriers that several atoms near the defect share are given none, which may leave the calculated state too low at a charge of +1. Carriers in a wide orbital are given all of it, which raises the calculated state by 0.4 eV at a charge of −1 and 0.7 eV at −2, and may be too much. So the energy at a charge of −1 or −2 turns on that, and isn't settled.", "These numbers aren't settled, and are only for information. With the Fermi level at the valence-band top, the formation energy came out at 3.73 eV at a charge of −1 and 6.54 eV at −2.", "Each charge's spin was chosen at a k-point that splits degenerate levels, and in PBEsol unless another came close there or a triplet was run as above, so a higher one may be the true one. Only its likeliest places were calculated, so a lower one may have been missed. Only the nearest neighbours are listed, so longer bonds may be left out.", "The remaining notes are on the crystal's structure and ground state.", "At its size, the gap in r²SCAN is typically 20 to 40% too narrow, by our tests, and can be under half the real one."], "on_the_method": {"known_error": "This sort of defect wasn't checked systematically, but donors' levels deeper than 0.1 eV were 0.4 eV from measured ones on average, and anion vacancies' 0.6 eV; formation energies were 0.5 eV off for Schottky and Frenkel pairs, nearly all in halides, and a like calculation of neutral oxygen vacancies was 0.8 eV off."}}, "run_times": {"this_property": ["Our DFT code, r²SCAN single point (13 atoms, 4×4×4 k-mesh): 12 s on 4 vCPUs (Intel Xeon).", "Our DFT code, HSE06 single point with band energies (13 atoms, 108 k-points, bands at 2 k-points): 93 s on 16 vCPUs (Intel Xeon).", "Our DFT code, r²SCAN single point with band energies (13 atoms, 108 k-points, bands at 4 k-points): 18 s on 4 vCPUs (Intel Xeon).", "Our DFT code, r²SCAN DFPT Γ-point phonons, permittivity and Born charges with their ground state (13 atoms, 128 k-points, further k-points of its own for the field's response): 52 s on 16 vCPUs (AMD EPYC).", "pydefect, finite-size charge corrections, 17 runs: 2 to 3 s each on 4 vCPUs, summing to 39 s.", "Our DFT code, r²SCAN relaxation of a supercell's atoms, to compare its spins, 4 runs (53 atoms, 1 k-point): from 29 s (2 steps) to 17 min (spin-polarised, 5 steps) on 4 vCPUs, summing to 23 min.", "Its runs, timed or not, include those on the perfect crystal, and any on an element, but not those behind its hull of competing phases."]}}